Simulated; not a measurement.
{"molecule": "Y(NHMe)3", "what": "How tris(methylamido)yttrium ionises, takes up an electron and breaks into ions, in the gas", "formula": "C3H12N3Y", "ligands": {"NHMe": "methylamido"}, "about": "Each species is calculated as one molecule in vacuum, in its lowest form found. Molecules are chosen to fill series, and some have never been made.", "series": ["The ions of M(NHMe)3, in the gas", "The ions of YX3, in the gas", "The ions of YH₃₋ₙ(NHMe)ₙ, in the gas", "The ions of YCl₃₋ₙ(NHMe)ₙ, in the gas", "Ions by the loss of NHMe from M(NHMe)3, in the gas", "Ions by the loss of X from YX3, in the gas"], "method": {"program": "PySCF 2.15.1, with density fitting. Our own code converges most of its orbitals, by direct minimisation, moves the atoms, and does some of its sums in a faster order.", "structures": "Relaxed in ωB97X-D3(BJ) and def2-TZVP (def2-SVP on C and H past 12 atoms), with core potentials beyond Kr, and with diffuse s and p functions for an anion. Differences of its forces gave the harmonic vibrations. Hirshfeld's charges and spins rest on spherical, spin-restricted Hartree–Fock atoms in their ground configurations, with fractional fillings.", "search": "A neutral's shapes, conformers and spins were searched with the learned potential OrbMol-v2, and then with DFT. Each ion was relaxed in its likely spins, first in def2-SVP, from the neutral's structure, from forms that the potential proposed and, with up to 8 atoms, from stretched and bent ones. It's the lowest form that any start reached, even if its bonds changed. Other isomers weren't searched for, and may lie lower.", "energies": "Differences of single points on those structures, with all electrons and scalar relativity (X2C), in x2c-TZVPPall with diffuse s, p and d functions (on H, x2c-TZVPall with a diffuse s). Each electronic state is the lowest found in ωB97X-D3(BJ), and the other methods start from it. Open shells are unrestricted, and so is a singlet where that was found to lower it. The main method is ωB97M-V, whose VV10 term is added after convergence, and B2GP-PLYP is a double hybrid. Each species has the spin that is lowest in ωB97M-V, unless all three other functionals put another lower. PBE0, and r²SCAN more so, tend to spread a hole or an extra electron too widely, which makes such ions too stable. An anion counts only if it holds its electron, in ωB97M-V and at its own structure, since the energy of one that doesn't depends on the basis.", "CCSD(T)": "On BHandHLYP's determinant of the same state, in x2c-QZVPPall with diffuse s to f functions (on H, x2c-TZVPPall with diffuse s and p). The empty orbitals are cut to the natural ones with fillings over about 10⁻⁴, and MP2 adds the rest. The valence is correlated, with the outer core of groups 1 to 12 and the filled d shell of groups 13 and 14. It isn't extrapolated to a complete basis.", "shared_terms": "Every method's value includes the same spin–orbit shift, from two-component X2C with Boettger's screening, in a split-valence basis, with 30% exact and 70% non-collinear Slater exchange, whose spin part is scaled where a transition metal's spin would otherwise change. In tests that scaling itself lowered a state by up to 0.14 eV (2% of an ionisation energy), and which states had it isn't recorded. The shift can also miss much of a degenerate level's lowering, which matters most in small radicals of heavy metals. Adiabatic values and thresholds are for 0 K, with the same unscaled zero-point energies. Vertical ones have none. An affinity is positive where the anion lies below the neutral.", "neutrals_whose_search_was_refined_in_PBE0-D3(BJ)_in_dft": ["Y(NHMe)3", "Y(NHMe)2", "NHMe"]}, "checks_against_measurements": ["On 24 measured vertical ionisation energies of transition metals' compounds (d⁰ and d¹⁰ halides and oxides, metallocenes and two carbonyls), ωB97M-V is off by a mean of 0.22 eV (2.3%), which passes the limit of 5% that was set beforehand, as do its trends. It had no case like this one, so this counts as unchecked.", "On 23 measured adiabatic ionisation energies of transition metals' compounds (small oxides, carbonyls, Cp compounds and three monofluorides), ωB97M-V is off by a mean of 0.22 eV (2.9%), which passes the limit of 5% that was set beforehand, as do its trends. It had no case like this one, so this counts as unchecked.", "On 36 measured adiabatic electron affinities of transition metals' compounds (mostly oxides and carbonyls, with only two halides), ωB97M-V is off by a mean of 0.20 eV (9.8%), which passes the limit of 12% that was set beforehand, as do its trends. It had no case like this one, so this counts as unchecked.", "On 14 measured vertical detachment energies (two thirds of them of metal halides' closed-shell anions), ωB97M-V is off by a mean of 0.13 eV (2.7%), but that is too few to judge. It gave no value for 1 more. Its mean signed error is -2.0%, and its largest is 0.22 eV. Its differences between related molecules are 17% off, and 5 of the 5 that are clearly not zero have the right sign. The other methods' mean errors are PBE0-D3(BJ) 11.1% on 14, r²SCAN-D4 15.0% on 14, B2GP-PLYP-D3(BJ) 5.4% on 14, CCSD(T) 1.2% on 14.", "On 16 measured thresholds of dissociative ionisation (of halomethanes, three hydrides and three carbonyls), ωB97M-V is off by a mean of 0.25 eV (2.1%), which passes the limit of 3% that was set beforehand, as do its trends. It had no case like this one, so this counts as unchecked.", "Vertical affinities and the other thresholds have no check of their own."], "check_of_the_search": "120 of these molecules, of up to 25 atoms, were drawn at random and calculated again from other starts, with twice the search. Of 63 main-group ones, 59 kept their ionisation energies and adiabatic affinity within 0.05 eV (about 0.5% of an ionisation energy), and in 1 a value changed by over 0.2 eV or only one search found the ion. Of 57 with a transition metal, 54 kept their ionisation energies and adiabatic affinity within 0.05 eV (about 0.5% of an ionisation energy), and in none a value changed by over 0.2 eV or only one search found the ion.", "check_in_a_second_code": "Psi4 1.11 repeated ωB97M-V's single points for 56 small molecules drawn at random, from its own first guess and with no search for the electronic state. Of 99 adiabatic ionisation energies and affinities, 88 agree within 0.02 eV (about 0.2% of an ionisation energy, or 1% of an affinity), and 9 differ by over 0.1 eV. In 8 of those Psi4's total energies are the higher, as they would be if it stopped in a higher state. The median difference is 0.3 meV. ", "ionisation": {"vertical_ionisation_energy": {"eV": {"ωB97M-V": 7.9, "PBE0-D3(BJ)": 7.27, "r²SCAN-D4": 6.91, "B2GP-PLYP-D3(BJ)": 7.89, "CCSD(T)": 7.92}, "agreement": "They agree on its sign, and span 1.01 eV (13% of ωB97M-V's).", "of_which_eV": {"spin–orbit": 0.0}}, "adiabatic_ionisation_energy": {"eV": {"ωB97M-V": 7.31, "PBE0-D3(BJ)": 7.15, "r²SCAN-D4": 6.98, "B2GP-PLYP-D3(BJ)": 7.3, "CCSD(T)": 7.4}, "agreement": "They agree on its sign, and span 0.42 eV (6% of ωB97M-V's).", "of_which_eV": {"zero-point": -0.02, "spin–orbit": 0.0}}, "the_ion's_relaxation_from_the_neutral's_structure_in_ωB97M-V_eV": -0.58, "the_orbital_that_is_emptied_in_ωB97M-V": {"percent_on": {"N 2p": 83, "H 1s": 11}, "rms_radius_Å": 2.0, "without_that_electron_it_is_a": "doublet"}}, "attachment": {"adiabatic_electron_affinity": {"eV": {"ωB97M-V": 0.16, "PBE0-D3(BJ)": 0.32, "r²SCAN-D4": 0.36, "B2GP-PLYP-D3(BJ)": 0.26, "CCSD(T)": 0.35}, "agreement": "They agree on its sign, and span 0.20 eV (125% of ωB97M-V's).", "of_which_eV": {"zero-point": 0.07, "spin–orbit": 0.0}}, "anion's_vertical_detachment_energy": {"eV": {"ωB97M-V": 0.46, "PBE0-D3(BJ)": 0.62, "r²SCAN-D4": 0.61, "B2GP-PLYP-D3(BJ)": 0.57, "CCSD(T)": 0.64}, "agreement": "They agree on its sign, and span 0.18 eV (39% of ωB97M-V's).", "of_which_eV": {"spin–orbit": 0.0}}, "the_extra_electron's_orbital_in_the_relaxed_anion_in_ωB97M-V": {"percent_on": {"Y 5s": 41, "Y 4d": 16, "beyond the free atoms' filled and partly filled shells": 38}, "rms_radius_Å": 3.0, "without_that_electron_it_is_a": "singlet"}, "notes": ["At the neutral's structure, Y(NHMe)3⁻ isn't bound in these calculations, so no vertical affinity is given."]}, "breaking": {"a_threshold_is": "The least energy that an electron has to bring, for two parts at rest in their lowest forms. An ion can appear later than that, since no barrier or rate of breaking is calculated, and attachment happens only at the molecule's resonances, which aren't calculated either. A negative threshold means that the step gives out energy. To break a bond into neutrals or an ion pair, an electron usually has to excite the molecule first, which can take several eV more than the energy given. Only the breaks that are listed were calculated, and another, such as one within a ligand or the loss of H2 or HX, may need less.", "breaks": [{"parts": [{"species": "Y(NHMe)2", "name": "bis(methylamido)yttrium", "spins": {"Y(NHMe)2": "doublet", "Y(NHMe)2⁺": "singlet", "Y(NHMe)2⁻": "singlet"}, "in_ωB97M-V_eV": {"adiabatic ionisation energy": 5.21, "adiabatic electron affinity": 0.76}}, {"species": "NHMe", "name": "methylaminyl radical", "spins": {"NHMe": "doublet", "NHMe⁺": "singlet", "NHMe⁻": "singlet"}, "in_ωB97M-V_eV": {"adiabatic ionisation energy, to NHMe⁺ (rearranged)": 5.94, "adiabatic electron affinity": 0.39}, "notes": ["NHMe⁺ has 1 stretched or broken C–H bond (2.00 Å) and 1 new N–H contact at a bonding distance (1.02 Å).", "In the search's def2-SVP, the lowest form with the neutral's bonds is a triplet 3.9 eV higher, which may not be a minimum."]}], "thresholds": [{"bond dissociation energy at 0 K": "Y(NHMe)3 → Y(NHMe)2 + NHMe", "eV": {"ωB97M-V": 3.84, "PBE0-D3(BJ)": 3.63, "r²SCAN-D4": 3.57, "B2GP-PLYP-D3(BJ)": 3.78, "CCSD(T)": 3.82}, "agreement": "They agree on its sign, and span 0.27 eV (7% of ωB97M-V's).", "of_which_eV": {"zero-point": -0.11, "spin–orbit": 0.0}}, {"dissociative ionisation": "e⁻ + Y(NHMe)3 → Y(NHMe)2⁺ + NHMe + 2 e⁻", "eV": {"ωB97M-V": 9.04, "PBE0-D3(BJ)": 8.9, "r²SCAN-D4": 8.77, "B2GP-PLYP-D3(BJ)": 9.08, "CCSD(T)": 9.17}, "agreement": "They agree on its sign, and span 0.40 eV (4% of ωB97M-V's).", "of_which_eV": {"zero-point": -0.09, "spin–orbit": 0.0}, "dissociation_energy_of_Y(NHMe)3⁺_into_these_in_ωB97M-V_eV": 1.74}, {"dissociative ionisation": "e⁻ + Y(NHMe)3 → Y(NHMe)2 + NHMe⁺ (rearranged) + 2 e⁻", "eV": {"ωB97M-V": 9.78, "PBE0-D3(BJ)": 9.73, "r²SCAN-D4": 9.76, "B2GP-PLYP-D3(BJ)": 9.74, "CCSD(T)": 9.77}, "agreement": "They agree on its sign, and span 0.05 eV (1% of ωB97M-V's).", "of_which_eV": {"zero-point": 0.03, "spin–orbit": 0.0}, "dissociation_energy_of_Y(NHMe)3⁺_into_these_in_ωB97M-V_eV": 2.48}, {"dissociative attachment": "e⁻ + Y(NHMe)3 → Y(NHMe)2⁻ + NHMe", "eV": {"ωB97M-V": 3.08, "PBE0-D3(BJ)": 2.96, "r²SCAN-D4": 2.97, "B2GP-PLYP-D3(BJ)": 3.05, "CCSD(T)": 2.9}, "agreement": "They agree on its sign, and span 0.18 eV (6% of ωB97M-V's).", "of_which_eV": {"zero-point": -0.15, "spin–orbit": 0.0}, "dissociation_energy_of_Y(NHMe)3⁻_into_these_in_ωB97M-V_eV": 3.24}, {"dissociative attachment": "e⁻ + Y(NHMe)3 → Y(NHMe)2 + NHMe⁻", "eV": {"ωB97M-V": 3.45, "PBE0-D3(BJ)": 3.36, "r²SCAN-D4": 3.31, "B2GP-PLYP-D3(BJ)": 3.42, "CCSD(T)": 3.38}, "agreement": "They agree on its sign, and span 0.14 eV (4% of ωB97M-V's).", "of_which_eV": {"zero-point": -0.16, "spin–orbit": 0.0}, "dissociation_energy_of_Y(NHMe)3⁻_into_these_in_ωB97M-V_eV": 3.61}, {"ion pair": "e⁻ + Y(NHMe)3 → Y(NHMe)2⁺ + NHMe⁻ + e⁻", "eV": {"ωB97M-V": 8.66, "PBE0-D3(BJ)": 8.63, "r²SCAN-D4": 8.52, "B2GP-PLYP-D3(BJ)": 8.72, "CCSD(T)": 8.74}, "agreement": "They agree on its sign, and span 0.22 eV (3% of ωB97M-V's).", "of_which_eV": {"zero-point": -0.14, "spin–orbit": 0.0}}]}], "notes": ["In ωB97M-V the lowest dissociative ionisation here is e⁻ + Y(NHMe)3 → Y(NHMe)2⁺ + NHMe + 2 e⁻, at 9.04 eV. It's the lowest in the other methods too.", "In ωB97M-V the lowest dissociative attachment here is e⁻ + Y(NHMe)3 → Y(NHMe)2⁻ + NHMe, at 3.08 eV. It's the lowest in the other methods too."]}, "structures": [{"species": "Y(NHMe)3", "spin": "singlet", "in_ωB97X-D3(BJ)": {"parts": [{"part": "Y", "count": 1, "Hirshfeld_charge_e": 0.85}, {"part": "NHMe", "count": 3, "distances_Å": {"Y–N": 2.158}, "Hirshfeld_charge_e": -0.29}], "angles_degrees": {"N–Y–N": [119, 120, 121]}, "zero_point_energy_eV": 4.331, "atoms_Å": "Y 0.000 0.000 0.000; C -2.697 -0.277 1.902; N -1.358 -0.705 1.522; H -3.460 -1.070 1.785; H -3.021 0.563 1.262; H -2.761 0.085 2.947; H -1.073 -1.477 2.119; C -1.805 2.356 -1.256; N -0.537 1.638 -1.303; H -2.390 2.278 -2.193; H -1.693 3.434 -1.028; H -2.446 1.937 -0.457; H 0.046 2.027 -2.035; C 2.750 -0.381 -1.322; N 1.925 -0.924 -0.249; H 2.991 -1.116 -2.114; H 2.210 0.445 -1.830; H 3.707 0.053 -0.973; H 2.412 -1.676 0.222"}}, {"species": "Y(NHMe)3⁺", "spin": "doublet", "⟨S²⟩_in_ωB97M-V": 0.75, "starts_relaxed": {"by the learned potential": 27, "by DFT": 3}, "in_ωB97X-D3(BJ)": {"parts": [{"part": "Y", "count": 1, "Hirshfeld_charge_e": 0.96, "Hirshfeld_spin": 0.02}, {"part": "NHMe", "count": 1, "distances_Å": {"Y–N": 2.421}, "Hirshfeld_charge_e": 0.32, "Hirshfeld_spin": 0.95}, {"part": "NHMe", "count": 2, "distances_Å": {"Y–N": 2.08}, "Hirshfeld_charge_e": -0.15, "Hirshfeld_spin": 0.0}], "angles_degrees": {"N–Y–N": [101, 102, 120]}, "zero_point_energy_eV": 4.309, "atoms_Å": "Y 0.000 0.000 0.000; C -3.237 -0.609 0.770; N -1.915 -0.664 1.324; H -3.646 -1.635 0.680; H -3.235 -0.121 -0.213; H -3.919 -0.076 1.462; H -1.940 -1.119 2.239; C -1.505 2.352 -0.804; N -0.888 1.198 -1.451; H -2.603 2.395 -0.921; H -1.089 3.319 -1.135; H -1.327 2.312 0.299; H -0.997 1.228 -2.456; C 1.288 -2.512 0.667; N 0.794 -1.844 -0.533; H 2.373 -2.711 0.647; H 1.121 -1.861 1.562; H 0.767 -3.459 0.893; H 0.951 -2.400 -1.363"}}, {"species": "Y(NHMe)3⁻", "spin": "doublet", "⟨S²⟩_in_ωB97M-V": 0.75, "starts_relaxed": {"by the learned potential": 27, "by DFT": 3}, "in_ωB97X-D3(BJ)": {"parts": [{"part": "Y", "count": 1, "Hirshfeld_charge_e": 0.17, "Hirshfeld_spin": 0.9}, {"part": "NHMe", "count": 3, "distances_Å": {"Y–N": 2.19}, "Hirshfeld_charge_e": -0.39, "Hirshfeld_spin": 0.04}], "angles_degrees": {"N–Y–N": [106, 109, 110]}, "zero_point_energy_eV": 4.264, "atoms_Å": "Y 0.000 0.000 0.000; C -2.931 -0.786 0.980; N -1.643 -1.324 0.586; H -3.766 -1.066 0.300; H -2.894 0.322 0.969; H -3.246 -1.066 2.008; H -1.666 -2.336 0.580; C -2.149 1.315 -2.134; N -0.845 1.358 -1.500; H -2.107 1.217 -3.241; H -2.785 2.202 -1.919; H -2.708 0.435 -1.769; H -0.326 2.165 -1.831; C 2.071 -1.247 -2.280; N 1.615 -1.173 -0.906; H 1.999 -2.266 -2.724; H 1.445 -0.591 -2.911; H 3.122 -0.913 -2.425; H 2.198 -1.762 -0.317"}}], "run_times": ["ωB97X-D3(BJ) relaxations of a neutral species, with its vibrations, and its single points in four functionals and with spin–orbit coupling, and its ions at that structure, its Hartree–Fock orbitals and its dipole in small fields, in PySCF, 2 runs (13 to 19 atoms): 675 to 967 s each on 8 vCPUs (AMD EPYC, Intel Xeon).", "CCSD(T) in a quadruple-zeta basis, in PySCF, 5 runs (19 atoms): 713 to 13,919 s each on 32 vCPUs (AMD EPYC, Intel Xeon).", "search over the ions' shapes, conformers and spins, with the learned potential OrbMol-v2, 3 runs (6 to 19 atoms): 38 to 98 s each on 4 vCPUs (AMD EPYC).", "ωB97X-D3(BJ) relaxations of a cation, with its vibrations, and its single points in four functionals and with spin–orbit coupling, in PySCF, 2 runs (13 to 19 atoms): 389 to 1,426 s each on 8 vCPUs (AMD EPYC).", "ωB97X-D3(BJ) relaxations of an anion, with its vibrations, and its single points in four functionals and with spin–orbit coupling, in PySCF, 2 runs (13 to 19 atoms): 781 to 1,316 s each on 8 vCPUs (AMD EPYC).", "CCSD(T) in a quadruple-zeta basis, in PySCF, 6 runs (13 atoms): 163 to 1,592 s each on 16 vCPUs (AMD EPYC, Intel Xeon).", "ωB97X-D3(BJ) relaxations of a neutral species, with its vibrations, and its single points in four functionals and with spin–orbit coupling, and its ions at that structure, its Hartree–Fock orbitals and its dipole in small fields, in PySCF (6 atoms): 126 s on 4 vCPUs (AMD EPYC).", "CCSD(T) in a quadruple-zeta basis, in PySCF, 3 runs (6 atoms): 19 to 38 s each on 4 vCPUs (AMD EPYC).", "ωB97X-D3(BJ) relaxations of a cation, with its vibrations, and its single points in four functionals and with spin–orbit coupling, in PySCF (6 atoms): 101 s on 4 vCPUs (AMD EPYC).", "ωB97X-D3(BJ) relaxations of an anion, with its vibrations, and its single points in four functionals and with spin–orbit coupling, in PySCF (6 atoms): 78 s on 4 vCPUs (AMD EPYC)."]}